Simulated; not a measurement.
{"formula": "Na4Fe2(PO4)3", "space_group": "R-3c", "property": "magnetic ground state among collinear orders", "method": {"name": "r²SCAN+U (U = 2.5 eV on Fe)", "program": "dft", "known_error": "On oxides and halides with a U in our tests, it told rightly whether a magnet has a net moment or is an antiferromagnet in 158 of 184, missed measured ordered moments by 0.3 μB on average, and gave an order to 10 of 11 that really have none. Its competing phases and elements may have used any of our builds. Put on one zero, their energies agreed within 0.13 meV per atom in nine of ten, but about one magnetic run in fifty ended in another state."}, "notes": ["The moments are spins alone, and a site's is that within a sphere whose radius is about 0.4 of its atom's shortest bond.", "A label such as O1 counts that element's sites, in the structure's order.", "In our tests on oxides, the gap in r²SCAN with a U missed measured ones by 0.5 eV on average, and was about as often too wide as too narrow."], "caution": "Some of these results are doubtful; see the notes after them.", "values": {"magnetic_order": "antiferromagnetic", "kind_of_order_is_decided_in_this_method": true, "net_moment_μB_per_formula_unit": 0.0, "site_moments_μB": {"Fe": [3.79, -3.79], "O1": [0.05, -0.05]}, "list_of_orders": [{"order": "the ground state's order (spins opposed in none of the Fe–Fe pairs at 4.26 Å and all at 5.23 Å)", "energy_meV_per_magnetic_atom": -8.7}, {"order": "spins opposed in none of the Fe–Fe pairs at 4.26 Å and 2/3 at 5.23 Å", "energy_meV_per_magnetic_atom": -6.0}, {"order": "spins opposed in none of the Fe–Fe pairs at 4.26 Å and half at 5.23 Å", "energy_meV_per_magnetic_atom": -4.6}, {"order": "spins opposed in none of the Fe–Fe pairs at 4.26 Å and 1/3 at 5.23 Å", "energy_meV_per_magnetic_atom": -3.1}, {"order": "parallel spins", "energy_meV_per_magnetic_atom": 0}, {"order": "spins opposed in all of the Fe–Fe pairs at 4.26 Å and none at 5.23 Å", "energy_meV_per_magnetic_atom": 35}]}, "structure": {"cell": {"a": 8.972, "c": 21.062}, "sites": [["Na", "6b", 0, 0, 0], ["Na", "18e", 0.3647, 0, 0.25], ["Fe", "12c", 0, 0, 0.1489], ["P", "18e", 0.7011, 0, 0.25], ["O", "36f", 0.0101, 0.2061, 0.6903], ["O", "36f", 0.016, 0.1873, 0.4172]], "relaxed_in": "r²SCAN+U (U = 2.5 eV on Fe)", "starting_structure": "a measured one from the Crystallography Open Database"}, "ground_state": {"method": "r²SCAN+U", "program": "dft", "energy_above_hull_meV_per_atom": 14}, "notes_on_the_results": {"notes": ["By their coarse meshes of k-points, the list's energies can be several meV off.", "Spins are parallel out to 4.26 Å, and opposed in all of the Fe–Fe pairs at 5.23 Å and in none at 5.87 Å. The spins form (101) layers 1.5 to 2.2 Å apart, two up and two down.", "This is the lowest state found from 12 collinear starts. The list's distances and energies, per Fe, are from rougher runs with fewer k-points, on the structure relaxed from parallel spins. With the full k-points, and relaxed only where that promised a gain, this state lies 8.7 meV per Fe below parallel spins. Relaxing this order promised next to no gain, so its structure is the one to which the parallel start relaxed. The list leaves out further states, from +17.7 up.", "The electrons with a U may settle in several states, and this is the lowest that a search found in this cell."]}}